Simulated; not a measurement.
{"property": "binding energies and charge levels of a defect pair", "host": "bixbyite Sc₂O₃", "formula": "Sc2O3", "space_group": "Ia-3", "defect": "Mg on a site of Sc next to Si on a site of Sc", "symbol": "Mg_Sc–Si_Sc", "method": "The defects' values and the gaps are calculated by DFT, and not measured. The main ones are the hybrid HSE06's, with PBE0's and r²SCAN's beside them where those were obtained. The program is the DFT code, a plane-wave PAW code, at 420 eV, with one mean-value k-point in each supercell. In every functional the cell is held at r²SCAN's lattice, and the host's sites and the distances between them are r²SCAN's. At each charge r²SCAN relaxed many starts in the small cell (sites, bonds made or broken, spins and random moves), and the best of those in the main cell. HSE06 then relaxed the best few at the charges that might be stable, with further starts where a carrier might settle on one atom. PBE0, whose gap is wider, relaxed HSE06's lowest states again. Charged cells have Kumagai and Oba's correction (Phys. Rev. B 89, 195205), by our own code, with the static permittivity. Band edges are the perfect crystal's in the same functional, a hybrid's from a coarse mesh plus r²SCAN's change to a fine one, and they aren't shifted to the measured gap. As a check of the size, r²SCAN's lowest structures were relaxed again in the large cell. There is no spin–orbit coupling, dispersion term or vibrational energy. Each run's spin is collinear and fixed. Open shells with no net spin were tried only on dangling bonds in a covalent crystal, or where some moments had turned over by themselves. Holes on separate anions were mostly tried only with parallel spins, so their net spin is undecided.", "known_error": "Against 60 measured levels of pairs, most of them in Si and none a deep one in an oxide, this method's HSE06 missed by 0.09 eV on average and by at most 0.42, so close levels or spins may be in the wrong order, and 14 of the 60 came out metastable or at or beyond a band's edge. Against 18 measured binding energies HSE06 missed by 0.21 eV on average and by at most 0.74, nearly always binding too strongly. Other functionals' values weren't checked against measurements. Levels in wide-gap oxides and nitrides are probably less sure, since they move with the share of exact exchange. The large cell moved about 95% of r²SCAN's levels and bindings by 0.09 eV or less, though it tends to move a layered host's further. Searching 61 defects again, with three times the random moves, found a lower state in HSE06 for 5 of them, by 0.2 to 0.5 eV, and at 7 of 183 stable charges.", "definitions": "The two parts are nearest neighbours of their kinds of site, and an interstitial lies beside its partner or on an atom beside it. A binding energy is the separate parts' energy less the pair's, so it's positive where they attract. At a fixed charge the parts share it in the cheapest way that their counted states allow, which may leave a hole (h⁺) or an electron (e⁻) to the crystal. At a given Fermi level each has its own stable charge, and electrons come and go at that level. A neutral defect is the lowest of its neutral state and its charged ones with their carriers given to the crystal, at the band's edge or self-trapped. Each charge has the lowest sites, shape and spin that were found for it, so a level may join states on unlike sites. Levels are thermodynamic. Stable charges, structures and unlabelled values are HSE06's. A level at or just beyond an edge is of a localised state, and may lie inside the real gap, above all where HSE06's is too narrow. Another functional's values are for the same charges, from its own valence band, and may lie outside its own gap. They're left out where no such state was obtained in it, or its lowest isn't counted. A state isn't counted if a carrier has over 30% of its weight spread on the far half of the atoms, so shallow, hydrogen-like levels are missing, and such a donor or acceptor shows as charged across the gap. Nor is one in which the host breaks down at an extreme charge, by joining its anions with more holes than the parts bring or by further atoms leaving their sites, though most that have a milder charge's shape do count, as do most pairs with v_O at +2. Such states weren't searched in full. A state's energy is its cell's less the perfect cell's, with its electrons exchanged at the valence band's top and no reservoir for its atoms. Its nearest atoms are in Å from its middle. An atom's moment is the spin in its share of the cell, which can be a neighbour's dangling bond's. A small v is a vacancy.", "notes_with_values_in_HSE06_unless_they_name_another_method": ["Some of these results are doubtful; see the notes after them."], "band_gap_eV": {"HSE06": 5.7, "PBE0": 6.45, "r2SCAN": 4.44}, "binding_energies": {"at_fixed_charge": [{"reaction": "Mg_Sc(+1) + Si_Sc(+1) → Mg_Sc–Si_Sc(+2)", "doubt": "Undecided, since in HSE06 it would move by -0.8 eV with the rearranged states that aren't counted.", "binding_eV": {"HSE06": 0.81, "PBE0": 0.82}}, {"reaction": "Mg_Sc(0) + Si_Sc(+1) → Mg_Sc–Si_Sc(+1)", "binding_eV": {"HSE06": 0.61, "PBE0": 0.62}}, {"reaction": "Mg_Sc(-1) + Si_Sc(+1) → Mg_Sc–Si_Sc(0)", "binding_eV": {"HSE06": 0.27, "PBE0": 0.27, "r2SCAN": 0.24, "r2SCAN_in_the_large_cell": 0.25}}, {"reaction": "Mg_Sc(-1) + Si_Sc(-1) → Mg_Sc–Si_Sc(-2)", "binding_eV": {"HSE06": -0.07, "PBE0": -0.07, "r2SCAN": -0.07, "r2SCAN_in_the_large_cell": -0.07}}], "by_fermi_level_in_HSE06": [{"fermi_level": "the host's own trapped hole's", "reaction": "Mg_Sc(+1) + Si_Sc(+1) → Mg_Sc–Si_Sc(+2)", "doubt": "Undecided, since in HSE06 it would move by -0.9 eV with the rearranged states that aren't counted.", "binding_eV": {"HSE06": 0.81}}, {"fermi_level": "mid-gap", "reaction": "Mg_Sc(-1) + Si_Sc(+1) → Mg_Sc–Si_Sc(0)", "binding_eV": {"HSE06": 0.27}}, {"fermi_level": "the conduction band's bottom", "reaction": "Mg_Sc(-1) + Si_Sc(-1) → Mg_Sc–Si_Sc(-2)", "binding_eV": {"HSE06": -0.07}}], "between_neutral_defects_in_HSE06": {"binding_eV": {"HSE06": 4.92}, "with_their_carriers_in_the_crystal": []}}, "stable_charges_in_HSE06": [2, 1, 0, -2], "charge_transition_levels": [{"transition": "(+2/+1)", "above_valence_band_eV": {"HSE06": 0.71, "PBE0": 1.08, "r2SCAN": 0.06, "r2SCAN_in_the_large_cell": 0.06}, "below_conduction_band_in_HSE06_eV": 4.99}, {"transition": "(+1/0)", "above_valence_band_eV": {"HSE06": 1.05, "PBE0": 1.44, "r2SCAN": 0.36, "r2SCAN_in_the_large_cell": 0.34}, "below_conduction_band_in_HSE06_eV": 4.64}, {"transition": "(0/-2)", "above_valence_band_eV": {"HSE06": 5.25, "PBE0": 5.64, "r2SCAN": 4.46, "r2SCAN_in_the_large_cell": 4.47}, "below_conduction_band_in_HSE06_eV": 0.44}], "levels_of_metastable_charges_between": [{"transition": "(0/-1)", "above_valence_band_eV": {"HSE06": 5.43, "r2SCAN": 4.54}, "below_conduction_band_in_HSE06_eV": 0.27}, {"transition": "(-1/-2)", "above_valence_band_eV": {"HSE06": 5.07, "r2SCAN": 4.39}, "below_conduction_band_in_HSE06_eV": 0.62}], "parts_alone": {"Mg_Sc": {"stable_charges_in_HSE06": [1, 0, -1], "charge_transition_levels": [{"transition": "(+1/0)", "above_valence_band_eV": {"HSE06": 0.51, "PBE0": 0.88}, "below_conduction_band_in_HSE06_eV": 5.19}, {"transition": "(0/-1)", "above_valence_band_eV": {"HSE06": 0.71, "PBE0": 1.08}, "below_conduction_band_in_HSE06_eV": 4.99}]}, "Si_Sc": {"stable_charges_in_HSE06": [1, -1], "charge_transition_levels": [{"transition": "(+1/-1)", "above_valence_band_eV": {"HSE06": 5.08, "PBE0": 5.47, "r2SCAN": 4.31, "r2SCAN_in_the_large_cell": 4.31}, "below_conduction_band_in_HSE06_eV": 0.61}], "levels_of_metastable_charges_between": [{"transition": "(+1/0)", "above_valence_band_eV": {"HSE06": 5.36, "PBE0": 5.74, "r2SCAN": 4.43, "r2SCAN_in_the_large_cell": 4.43}, "below_conduction_band_in_HSE06_eV": 0.34}, {"transition": "(0/-1)", "above_valence_band_eV": {"HSE06": 4.81, "PBE0": 5.19, "r2SCAN": 4.19, "r2SCAN_in_the_large_cell": 4.18}, "below_conduction_band_in_HSE06_eV": 0.89}]}}, "states": [{"method": "HSE06", "charge": 2, "stable_for_fermi_levels_eV": [0.0, 0.71], "net_spin_μB": 2, "structure": "One Mg lies on a 6-fold site of Sc, with 6 O at 2.04 to 2.56 Å. One Si lies 0.34 Å from a 6-fold site of Sc, with 4 O at 1.65 to 1.67 Å. Those two atoms are 3.60 Å apart. Its largest moments, in μB, are 0.83 on O and 0.79 on O.", "energy_eV": {"HSE06": 1715.968}, "of_which_Kumagai_Oba_correction_eV": 0.124, "nearest_atoms": ["Mg -1.28 -0.05 1.27", "Si 1.28 0.05 -1.27", "O 0.45 1.06 -0.26", "O 2.27 -0.87 -0.31", "O 2.29 0.91 -2.26", "O 0.37 -0.91 -2.29", "O -2.59 -1.30 2.19", "O -2.10 1.40 2.50", "O -2.42 0.95 -0.17", "O -0.43 -1.58 0.09", "O 0.13 -0.94 2.60", "O -0.40 1.71 -2.62"], "next_state_found": {"method": "HSE06", "higher_by_eV": {"HSE06": 0.09}, "net_spin_μB": 2, "structure": "One Mg lies on a 6-fold site of Sc, with 6 O at 2.02 to 2.28 Å. One Si lies 0.33 Å from a 6-fold site of Sc, with 4 O at 1.64 to 1.67 Å. Those two atoms are 3.36 Å apart. Its largest moments, in μB, are 0.83 on O and 0.78 on O."}}, {"method": "HSE06", "charge": 1, "stable_for_fermi_levels_eV": [0.71, 1.05], "net_spin_μB": 1, "structure": "One Mg lies on a 6-fold site of Sc, with 6 O at 2.07 to 2.45 Å. One Si lies 0.32 Å from a 6-fold site of Sc, with 4 O at 1.66 to 1.68 Å. Those two atoms are 3.54 Å apart. Its largest moments, in μB, are 0.83 on O.", "energy_eV": {"HSE06": 1716.675}, "of_which_Kumagai_Oba_correction_eV": -0.031, "nearest_atoms": ["Mg -1.25 -0.04 1.25", "Si 1.25 0.04 -1.25", "O 2.32 0.87 -2.21", "O 0.46 1.01 -0.15", "O 0.42 -1.03 -2.24", "O 2.27 -0.89 -0.28", "O -2.59 -1.31 2.18", "O -2.11 1.38 2.50", "O -2.42 0.94 -0.19", "O -0.44 -1.61 0.11", "O 0.13 -0.96 2.62", "O -0.33 1.58 -2.62"], "next_state_found": {"method": "HSE06", "higher_by_eV": {"HSE06": 0.13}, "net_spin_μB": 1, "structure": "One Mg lies on a 6-fold site of Sc, with 6 O at 2.09 to 2.42 Å. One Si lies 0.30 Å from a 6-fold site of Sc, with 4 O at 1.66 to 1.68 Å. Those two atoms are 3.58 Å apart. Its largest moments, in μB, are 0.79 on O."}}, {"method": "HSE06", "charge": 0, "stable_for_fermi_levels_eV": [1.05, 5.25], "net_spin_μB": 0, "structure": "One Mg lies on a 6-fold site of Sc, with 6 O at 2.06 to 2.38 Å. One Si lies on a 6-fold site of Sc, with 6 O at 1.80 to 1.89 Å. Those two atoms are 3.22 Å apart.", "energy_eV": {"HSE06": 1717.726}, "of_which_Kumagai_Oba_correction_eV": 0, "nearest_atoms": ["Mg 1.04 -0.01 -1.23", "Si -1.04 0.01 1.23", "O 0.11 1.23 0.59", "O -0.34 -1.19 0.06", "O -2.27 0.73 0.04", "O 0.14 -0.74 2.47", "O -2.27 -1.20 1.99", "O -1.82 1.21 2.45", "O 2.52 -0.94 -0.15", "O 2.58 0.95 -2.29", "O -0.11 1.38 -2.32", "O 0.31 -1.32 -2.71"], "next_state_found": {"method": "HSE06", "higher_by_eV": {"HSE06": 0.02}, "net_spin_μB": 0, "structure": "One Mg lies on a 6-fold site of Sc, with 6 O at 2.11 to 2.34 Å. One Si lies 0.30 Å from a 6-fold site of Sc, with 4 O at 1.66 to 1.70 Å. Those two atoms are 3.54 Å apart."}}, {"method": "HSE06", "charge": -1, "stable_for_fermi_levels_eV": null, "net_spin_μB": 1, "structure": "One Mg lies on a 6-fold site of Sc, with 6 O at 2.06 to 2.37 Å. One Si lies on a 6-fold site of Sc, with 6 O at 1.79 to 1.88 Å. Those two atoms are 3.20 Å apart. Its largest moments, in μB, are 0.24 on Sc and 0.21 on Sc.", "energy_eV": {"HSE06": 1723.155}, "of_which_Kumagai_Oba_correction_eV": 0.22}, {"method": "HSE06", "charge": -2, "stable_for_fermi_levels_eV": [5.25, 5.7], "net_spin_μB": 0, "structure": "One Si lies between the sites, with 3 O at 1.66 to 1.70 Å and 2 Sc at 2.74 Å. One Mg lies on a 6-fold site of Sc, with 6 O at 2.11 to 2.24 Å. A 6-fold site of Sc is empty, 1.26 Å from the Si and 3.73 Å from the Mg. Those two atoms are 3.67 Å apart.", "energy_eV": {"HSE06": 1728.227}, "of_which_Kumagai_Oba_correction_eV": 0.601, "nearest_atoms": ["Si -1.21 0.34 0.45", "Mg 1.84 -1.57 -0.24", "O 0.38 -0.10 0.62", "O -1.65 -0.15 -1.09", "O -1.91 1.83 0.87", "O 2.80 -0.19 -1.53", "O 3.10 -0.62 1.18", "O 0.86 -2.91 1.08", "O 3.23 -2.89 -1.17", "O 0.52 -2.53 -1.61", "O 1.09 2.12 -1.65", "O 0.73 2.55 1.34", "O -1.94 2.53 -1.83", "Sc -0.35 -1.56 2.23", "Sc -3.09 -1.58 -0.09", "Sc -2.99 0.70 2.57"], "next_state_found": {"method": "HSE06", "higher_by_eV": {"HSE06": 0.06}, "net_spin_μB": 0, "structure": "One Si lies between the sites, with 3 O at 1.67 to 1.72 Å and 2 Sc at 2.68 to 2.72 Å. One Mg lies on a 6-fold site of Sc, with 6 O at 2.07 to 2.22 Å. A 6-fold site of Sc is empty, 1.29 Å from the Si and 3.84 Å from the Mg. Those two atoms are 2.87 Å apart."}}, {"method": "HSE06", "charge": -3, "stable_for_fermi_levels_eV": null, "net_spin_μB": 1, "structure": "One Mg lies on a 6-fold site of Sc, with 6 O at 2.06 to 2.21 Å. One Si lies 0.99 Å from a 6-fold site of Sc, with 2 O at 1.70 Å. Those two atoms are 3.58 Å apart. Its largest moments, in μB, are 0.49 on Si.", "energy_eV": {"HSE06": 1734.154}, "of_which_Kumagai_Oba_correction_eV": 1.182}, {"method": "HSE06", "charge": -4, "stable_for_fermi_levels_eV": null, "net_spin_μB": 0, "structure": "One Mg lies on a 6-fold site of Sc, with 6 O at 2.07 to 2.20 Å. One Si lies 0.88 Å from a 6-fold site of Sc, with 2 O at 1.75 to 1.76 Å. Those two atoms are 3.65 Å apart.", "energy_eV": {"HSE06": 1740.105}, "of_which_Kumagai_Oba_correction_eV": 1.946}, {"method": "HSE06", "charge": -5, "stable_for_fermi_levels_eV": null, "net_spin_μB": 1, "structure": "One Mg lies on a 6-fold site of Sc, with 6 O at 2.07 to 2.23 Å. One Si lies 0.91 Å from a 6-fold site of Sc, with 2 O at 1.74 to 1.75 Å. Those two atoms are 3.71 Å apart. No atom near it has a moment of 0.1 μB.", "energy_eV": {"HSE06": 1746.3}, "of_which_Kumagai_Oba_correction_eV": 2.746}, {"method": "HSE06", "charge": -6, "stable_for_fermi_levels_eV": null, "net_spin_μB": 0, "structure": "One Mg lies on a 6-fold site of Sc, with 6 O at 2.03 to 2.16 Å. One Si lies between the sites, with 1 O at 1.78 Å and 3 Sc at 2.72 to 2.74 Å. A 6-fold site of Sc is empty, 3.74 Å from the Mg and 1.06 Å from the Si. Those two atoms are 3.72 Å apart.", "energy_eV": {"HSE06": 1752.905}, "of_which_Kumagai_Oba_correction_eV": 4.035}], "search": {"charges_tried": [-6, -5, -4, -3, -2, -1, 0, 1, 2], "r2SCAN_relaxations_in_the_small_cell": 557, "r2SCAN_relaxations_in_the_main_cell": 67, "HSE06_relaxations": 39}, "host_crystal": {"lattice": "relaxed in r²SCAN", "primitive_cell_Å": ["4.9176 4.9176 4.9176", "4.9176 -4.9176 -4.9176", "-4.9176 4.9176 -4.9176"], "atoms_Å": ["Sc 0.0000 0.0000 0.0000", "Sc 0.0000 4.9176 0.0000", "Sc 0.0000 0.0000 -4.9176", "Sc 4.9176 0.0000 0.0000", "Sc -2.1054 4.9176 -2.4588", "Sc 7.0231 0.0000 -2.4588", "Sc 2.1054 0.0000 -2.4588", "Sc 2.8122 4.9176 -2.4588", "Sc 2.4588 2.8122 0.0000", "Sc 2.4588 2.1054 -4.9176", "Sc 7.3764 2.1054 0.0000", "Sc -2.4588 2.8122 -4.9176", "Sc 0.0000 2.4588 -7.0231", "Sc 4.9176 2.4588 2.1054", "Sc 4.9176 2.4588 -2.8122", "Sc 0.0000 2.4588 -2.1054", "O 0.9392 1.3915 -3.6275", "O 3.9784 3.5261 -1.2901", "O -0.9392 3.5261 -3.6275", "O 5.8568 1.3915 -1.2901", "O 0.9392 8.4438 -1.2901", "O 3.9784 -3.5261 -3.6275", "O -0.9392 6.3091 -1.2901", "O 5.8568 -1.3915 -3.6275", "O 1.2901 5.8568 -3.5261", "O 3.6275 -0.9392 -1.3915", "O 1.2901 3.9784 -1.3915", "O 3.6275 0.9392 -3.5261", "O 3.6275 5.8568 3.5261", "O 1.2901 -0.9392 -8.4438", "O 3.6275 3.9784 1.3915", "O 1.2901 0.9392 -6.3091", "O 1.3915 6.2077 0.9392", "O 3.5261 -1.2901 -5.8568", "O 3.5261 6.2077 -0.9392", "O 1.3915 -1.2901 -3.9784", "O 3.5261 3.6275 -3.9784", "O 1.3915 1.2901 -0.9392", "O 1.3915 3.6275 -5.8568", "O 3.5261 1.2901 0.9392"], "static_permittivity_in_r2SCAN_xx_yy_zz": [15.6, 15.6, 15.6], "supercells": {"small": {"atoms": 80, "nearest_image_Å": 9.8}, "main": {"atoms": 160, "nearest_image_Å": 13.9, "matrix": [[1, 2, 1], [-2, -1, -1], [-1, 0, 1]], "k_point": [-0.02, -0.23, 0.5]}, "large": {"atoms": 320, "nearest_image_Å": 17}}}, "notes_on_the_results": {"notes_with_values_in_HSE06_unless_they_name_another_method": ["Mg_Sc(+1) has a state in which atoms of the host have joined or left their sites to take the further holes, which isn't counted. It would lie under the less positive charges for a Fermi level below 1.00 eV. The state that is given lies 0.79 eV above it.", "Mg_Sc(+2) has a state in which atoms of the host have joined or left their sites to take the further holes, which isn't counted. It would lie under the less positive charges for a Fermi level below 0.77 eV.", "In HSE06 the host traps a hole by itself, 0.19 eV from the band's edge, so a further one that a defect holds no more than 0.05 eV deeper isn't counted."]}, "run_times": ["search of many r²SCAN relaxations, four at a time, in the small cell, 12 runs (80 atoms): 746 to 2,861 s each on 16 vCPUs (AMD EPYC).", "r²SCAN relaxation, in the main cell, 68 runs: 52 to 382 s each on 8 vCPUs (AMD EPYC, Intel Xeon).", "HSE06 band edges, in the primitive cell (40 atoms): 11 s on 32 vCPUs (AMD EPYC).", "r²SCAN band edges, in the primitive cell, 2 runs (40 atoms): 11 to 17 s each on 32 vCPUs (AMD EPYC).", "HSE06 relaxation, in the main cell, 40 runs: 6 to 37 s each on one H100.", "HSE06 relaxation, in the main cell, which ended unfinished: 18 s on one H100.", "r²SCAN relaxation, in the large cell, 5 runs: 5 to 14 s each on one H100.", "PBE0 relaxation, in the main cell, 5 runs: 6 to 10 s each on one H100.", "PBE0 band edges, in the primitive cell (40 atoms): 13 s on 32 vCPUs (AMD EPYC)."]}